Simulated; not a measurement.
{"formula": "MgTiSiO5", "space_group": "Cc", "property": "Seebeck coefficient against doping and temperature", "of": {"carriers": "electrons"}, "method": {"name": "Boltzmann equation at a constant relaxation time, on HSE06's bands with spin–orbit coupling", "program": "The DFT code and BoltzTraP2 26.3.1", "known_error": "In our only tests with gaps over 1 eV in r²SCAN, on three oxides and TiCoSb, whose gaps reach 2.2 eV, it fell short of all 14 measured coefficients, typically by a third. Our tests had bands that were fitted to HSE06's levels at fewer k-points."}, "notes": ["Each mass is that of one parabolic band with as many electrons and the same conductivity or Seebeck coefficient.", "While one sign of carrier conducts, the coefficient depends on how the relaxation time changes with energy, and not on its length. The second set of values has scattering in proportion to the density of states, which in doped crystals missed measurements by more, nearly always falling short, and sometimes had the wrong sign.", "Doping only moves the Fermi level in the static crystal's bands, which is crude at 10²¹ per cm³. Phonon drag and polarons are left out, and whether the crystal can be so doped or so heated isn't calculated.", "The remaining notes are on the crystal's structure and ground state.", "In a wide-gap oxide of Ti, V, Nb, Ta, Mo or W, the gap in r²SCAN is typically 0 to 15% below the measured edge of absorption, by our tests."], "caution": "Some of these results are doubtful; see the notes after them.", "structure": {"cell": {"a": 6.817, "b": 8.139, "c": 7.076, "beta": 115.12}, "sites": [["Mg", "4a", 0, 0.1771, 0], ["Ti", "4a", 0.0668, 0.5108, 0.3018], ["Si", "4a", 0.0835, 0.1583, 0.5641], ["O", "4a", 0.0221, 0.2549, 0.7336], ["O", "4a", 0.0647, 0.4149, 0.0656], ["O", "4a", 0.1728, 0.2883, 0.4447], ["O", "4a", 0.2486, 0.0078, 0.681], ["O", "4a", 0.3795, 0.447, 0.901]], "relaxed_in": "r²SCAN", "starting_structure": "a calculated one from the Alexandria database"}, "values": {"net_doping_per_cm3": [1e+18, 1e+19, 1e+20, 1e+21], "seebeck_coefficient_microvolt_per_K": {"300 K": [-682, -484, -291, -128], "600 K": [-776, -578, -381, -190], "900 K": [-822, -623, -425, -230]}, "seebeck_coefficient_with_scattering_by_density_of_states_microvolt_per_K": {"300 K": [-610, -413, -221, -82], "600 K": [-717, -519, -323, -143], "900 K": [-770, -572, -374, -182]}, "seebeck_coefficient_by_axis_microvolt_per_K": {"best conducting": {"300 K": [-689, -491, -298, -135], "600 K": [-782, -584, -386, -195], "900 K": [-824, -626, -428, -232]}, "second": {"300 K": [-652, -454, -257, -72], "600 K": [-729, -530, -333, -146], "900 K": [-794, -596, -398, -211]}, "third": {"300 K": [-640, -442, -247, -77], "600 K": [-731, -533, -336, -153], "900 K": [-801, -603, -406, -219]}}, "conductivity_over_relaxation_time_1e18_per_ohm_m_s": {"300 K": [0.012, 0.12, 1.2, 11], "600 K": [0.0097, 0.097, 0.96, 9.0], "900 K": [0.0078, 0.078, 0.77, 7.3]}, "conductivity_over_relaxation_time_by_axis_1e18_per_ohm_m_s": {"best conducting": {"300 K": [0.03, 0.3, 2.9, 28], "600 K": [0.026, 0.26, 2.6, 25], "900 K": [0.021, 0.21, 2.1, 20]}, "second": {"300 K": [0.003, 0.03, 0.29, 1.9], "600 K": [0.0018, 0.018, 0.17, 1.3], "900 K": [0.0012, 0.012, 0.12, 1.0]}, "third": {"300 K": [0.0026, 0.026, 0.25, 1.6], "600 K": [0.0015, 0.015, 0.14, 1.1], "900 K": [0.001, 0.01, 0.099, 0.87]}}, "fermi_level_above_the_conduction_band_bottom_eV": {"300 K": [-0.14, -0.08, -0.01, 0.07], "600 K": [-0.34, -0.22, -0.1, 0.04], "900 K": [-0.57, -0.39, -0.21, -0.02]}, "conductivity_mass_in_electron_masses": {"300 K": [2.4, 2.4, 2.4, 2.7], "600 K": [2.9, 2.9, 2.9, 3.1], "900 K": [3.6, 3.6, 3.6, 3.9]}, "seebeck_mass_in_electron_masses": {"300 K": [4.3, 4.3, 4.4, 4.9], "600 K": [4.5, 4.5, 4.5, 4.4], "900 K": [4.2, 4.2, 4.2, 4.1]}, "highest_power_factor_over_relaxation_time_1e10_W_per_m_K2_s": {"300 K": 17, "600 K": 33, "900 K": 39}, "doping_at_that_power_factor_per_cm3": {"300 K": 9e+20, "600 K": 1e+21, "900 K": 1e+21}, "seebeck_coefficient_at_that_power_factor_microvolt_per_K": {"300 K": -133, "600 K": -190, "900 K": -230}, "gap_of_these_bands_eV": 4.73}, "ground_state": {"method": "r²SCAN", "program": "dft", "energy_above_hull_meV_per_atom": 62, "magnetic_order": "none"}, "notes_on_the_results": {"notes": ["HSE06's levels were calculated at every k-point. A rough fit to them, from r²SCAN's bands, served only to choose the first of those k-points.", "The bands have a gap of 4.73 eV, against a gap of 3.45 eV in r²SCAN with spin–orbit coupling.", "Within 0.3 eV of their bottom, the conduction bands have minima at Γ (one valley) and at the zone-boundary point k = (0, 1, 0) (one valley, 0.20 eV higher). Here k is in the reciprocal axes of the conventional cell. Valleys with a barrier of under 15 meV between them count as one. Where two bands cross, the interpolation can make the crossing look like a valley.", "The sums count the calculated bands' states within 1.2 eV of the band edges, with BoltzTraP2's limit on the Fermi function's argument (fd._FD_XMAX) set to 60. For the second set, our script finds the mean squared velocity at each energy in bins of 0.005 meV, on up to eight randomly shifted k-meshes.", "BoltzTraP2 interpolated the bands from 327 k-points that symmetry leaves distinct, and misses further points near the edges by about 1 meV. As a check, the sums were repeated with those further points in the interpolation, with other random shifts. That changes the given tables of Seebeck coefficients and conductivities by 1% or less, with a coefficient's size taken as at least 86 μV/K and at most 500.", "The values without an axis are for grains of all orientations side by side. In so low a symmetry the axes are the conductivity's principal ones, which are found anew at each doping and temperature. It can conduct under 5% as well along the third as it does at best, so the coefficient there is of little use.", "The highest power factor is sought among the dopings of 10¹⁷ to 10²¹ per cm³ that give the coefficient the carriers' own sign, and leave the Fermi level within 0.5 eV of the gap. At 600 and 900 K it is still rising at one of those limits.", "The remaining notes are on the crystal's structure and ground state.", "The crystal's relaxation moved far from the starting structure."]}, "run_times": {"this_property": ["r²SCAN+SOC single point with band energies, 5 runs (16 atoms, 63 k-points): from 26 s (bands at 49 k-points) to 56 s (bands at 126 k-points) on 16 vCPUs (Intel Xeon), summing to 3.5 min.", "Gaussian-process model of a hybrid's correction to the bands, 3 runs: 2 to 4 s each on 4 vCPUs (AMD EPYC), summing to 8 s.", "HSE06+SOC single point with band energies, 2 runs (16 atoms, 24 k-points, light settings): 2.4 min (bands at 18 k-points) and 2.5 min (bands at 12 k-points) on 16 vCPUs (Intel Xeon).", "HSE06+SOC single point with band energies, 3 runs (16 atoms, 24 k-points, bands at 123 k-points, light settings): 34 to 55 min each on 16 vCPUs (Intel Xeon), summing to 2.1 h.", "BoltzTraP2, band interpolation and Boltzmann transport, 2 runs (16 atoms, 28 bands): 43 s (327 irreducible k-points) and 43 s (367 irreducible k-points) on 4 vCPUs (AMD EPYC).", "BoltzTraP2, band interpolation and search for valleys (16 atoms, 28 bands, 327 irreducible k-points): 5 s on 4 vCPUs (AMD EPYC).", "Together these used 36 vCPU-hours."]}}